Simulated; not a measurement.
{"formula": "Ce2Sm2C2I2Br3", "space_group": "C2/m", "property": "plasma frequency and Fermi velocity", "method": {"name": "r²SCAN+rVV10", "program": "Our DFT code and BoltzTraP2 26.3.1", "known_error": "In our tests on 28 metals, its plasma frequencies missed the measured ones by 13% in the median and were mostly too high, most of all in the magnets Fe and FeSn, at 1.7 and 2.6 times the measured."}, "notes": ["BoltzTraP2 interpolated the bands from 914 irreducible k-points. The sums over the Fermi surface are at 300 K, without spin–orbit coupling. The plasma frequency is Drude's, unscreened. All electrons are taken to have one mean free path λ, which isn't calculated. Correlations that make electrons heavier are left out.", "These are the figures of the magnetic order that is given, and can change much with that order.", "Where Ce's 4f states lie at the Fermi level, their correlation can make the real velocity and plasma frequency far lower.", "The remaining notes are on the crystal's structure and ground state.", "Sm is calculated as trivalent, with its 4f electrons held in the core, so their moment and levels are left out. Its PAW file is pslibrary's, regenerated with an added f projector that was set by agreement with VASP.", "The ground state's values with spin–orbit coupling are our DFT code's without it, plus the changes that VASP finds in r²SCAN, since our DFT code can't add it with our PAW files that hold 4f electrons in the core.", "r²SCAN+rVV10 can give a metal moments that are too large, or that the real one lacks, and can choose the wrong order."], "caution": "The crystal's structure or ground state is in some doubt; see the notes after the results.", "values": {"plasma_frequency_eV": 1.69, "rms_fermi_velocity_1e5_m_per_s": 4.08, "resistivity_times_mean_free_path_1e-16_ohm_m2": 73.8, "lowest_plasma_frequency_eV": 0.5, "highest_plasma_frequency_eV": 2.76, "resistivity_times_mean_free_path_along_best_axis_1e-16_ohm_m2": 28.2, "resistivity_times_mean_free_path_along_worst_axis_1e-16_ohm_m2": 681, "spin_polarisation_of_current_percent": -7}, "structure": {"cell": {"a": 19.577, "b": 3.954, "c": 8.275, "beta": 103.21}, "sites": [["Ce", "4i", 0.4978, 0, 0.2968], ["Sm", "4i", 0.1541, 0, 0.5885], ["C", "4i", 0.0366, 0, 0.5194], ["I", "4i", 0.3307, 0, 0.6965], ["Br", "2a", 0, 0, 0], ["Br", "4i", 0.3371, 0, 0.1497]], "relaxed_in": "r²SCAN+rVV10", "starting_structure": "a calculated one from the Open Quantum Materials Database"}, "ground_state": {"method": "r²SCAN+rVV10", "program": "our DFT code", "energy_above_hull_meV_per_atom": 0, "magnetic_order_without_the_4f_moments_of_Sm": "ferromagnetic", "kind_of_order_is_decided_in_this_method": false}, "notes_on_the_results": {"notes": ["The plasma frequency is 2.76 eV along b, 0.85 at 6° from c and 0.50 at 6° from the normal to the bc plane, with a root mean square of 1.69.", "The resistivity times λ is 28.2 × 10⁻¹⁶ Ω m² along b, 265 at 9° from c and 681 at 9° from the normal to the bc plane, with a harmonic mean of 73.8.", "The mean plasma frequency is 1.15 eV for the majority spin and 1.24 eV for the minority spin, which add in squares. In these sums the two spins have 0.10 and 0.09 states per eV and atom, with root-mean-square velocities of 3.82 and 4.35 × 10⁵ m/s. With one relaxation time, the current's spin polarisation is 7%, in favour of the minority spin.", "The remaining notes are on the crystal's structure and ground state.", "r²SCAN leaves the 4f electron of trivalent Ce at the Fermi level, which can make an insulator a metal. A partly filled 4f shell has several states in r²SCAN, and a calculation can end in one that is up to 0.1 eV per atom above the lowest. Sm is really divalent in salts such as its diiodide, but is held trivalent here. This crystal's salt-forming anions can't take three electrons from each Sm, so it may really hold Sm²⁺, with another gap, volume and energy, or lie above a mixture that does.", "The magnetic order is undecided, since the lowest states are too close to rank with confidence."]}, "run_times": {"this_property": ["Our DFT code, r²SCAN+rVV10 single point with band energies, 6 runs (11 atoms, 330 k-points, spin-polarised): from 2.3 min (bands at 122 k-points) to 3.2 min (bands at 457 k-points) on 16 vCPUs (Intel Xeon), summing to 17 min.", "BoltzTraP2, band interpolation and Boltzmann transport, 3 runs (11 atoms): from 3 s (9 bands, 122 irreducible k-points) to 5 s (10 bands, 914 irreducible k-points) on 4 vCPUs (AMD EPYC), summing to 11 s.", "Together these used 4.4 vCPU-hours."]}}